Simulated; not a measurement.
{"material": "amorphous SiO₂/largely crystalline HfO₂ with an oxide layer of 75% Al and 25% Ti", "family": "dipole layers between amorphous silica and largely crystalline hafnia", "design": {"dopant": "Al", "codopant": "Ti", "share": 25}, "added_cations_1e14_per_cm2": {"Al": 5.44, "Ti": 1.81}, "method": "Learned potentials made this structure. NEP89 quenched the two films, and PET-MAD relaxed them, and then, with every mass set to 25 u, melted the middle of the stack at 5000 K, held it at 3200 K for 4.5 ps, cooled it to 1400 K in 9 ps and then to 100 K, and relaxed it. r²SCAN at 500 eV (PAW, Γ point, dipole correction) then relaxed it for up to 12 steps, towards 0.12 eV/Å. Atoms tagged 0 stayed where the potentials put them, and those tagged 2 moved as one body. The undoped stacks' and crystalline oxides' values were calculated beforehand in the DFT code, with the same PAW files. A threshold shift is the vacuum step of a blank, which is the same stack with a layer of HfO₂, less this stack's.", "check_against_measurements": "This method missed its check: for six elements, differences between mean shifts were 0.32 V off, where 0.25 was allowed and predicting no change gives 0.44. That supports a large change's direction, and not its size. The other quantities are unchecked. Measured with Al alone, in other stacks: +40 mV for each 10¹⁴/cm² (Suarez-Segovia et al., IEEE Electron Device Letters), and +0.12 V for 0.56 nm of its oxide (Zheng et al., IEEE Transactions on Electron Devices, 2022). Measured with Ti alone, in other stacks: about +0.25 V for 1 nm of its oxide (Maeng et al., Applied Physics Letters 96, 082905, 2010).", "limits": "There is no silicon channel, gate metal or fixed charge, and the layer was put at the interface by hand. The potentials have no explicit long-range electrostatics. PET-MAD's energies favour large dipoles more than r²SCAN's do, so it probably exaggerates differences between layers. The slab's free faces can set its gap. The melt's height is fixed by an assumed volume for each oxide, which the added thickness mostly repeats.", "note": "This is one small glass. Its step scatters from glass to glass by 0.6 to 1.2 V, depending on the layer, so only the mean of many is a prediction. A state's shares are as the DFT code divides it among the atoms, and another division would give other shares.", "zero_of_the_shifts": "The blank only adds HfO₂ to HfO₂, which should shift nothing, yet its vacuum step lies 0.26 ± 0.05 V from that of the stack with no layer, for an unknown cause. So the zero of these shifts is unsure by about that much, and those from the blank were mostly more negative than the measured ones.", "threshold_shift_of_all_cells_V": {"mean": 0.167, "standard_error": 0.069, "cells": 128, "mean_from_the_stack_with_no_layer": 0.431}, "r2SCAN": {"vacuum_step_hafnia_less_silica_eV": -3.307, "slab_gap_eV": 2.9, "highest_filled_state_shares": {"O": 0.95, "Si": 0.03, "Hf": 0.0, "Al": 0.01, "Ti": 0.01}, "lowest_empty_state_shares": {"O": 0.4, "Si": 0.0, "Hf": 0.6, "Al": 0.0, "Ti": 0.0}, "threshold_shift_V": 1.632, "largest_force_left_eV_per_angstrom": 0.102, "dopants": {"Al": {"effective_coordination_number": 4.45, "oxygen_bond_angstrom": 1.8, "share_of_its_oxygens_on_Si": 0.54, "share_of_its_oxygens_on_Hf": 0.42}, "Ti": {"effective_coordination_number": 3.84, "oxygen_bond_angstrom": 1.807, "share_of_its_oxygens_on_Si": 0.38, "share_of_its_oxygens_on_Hf": 0.25}}, "Si_O_Si_bridges": 41, "oxygens_on_one_Si": 15, "O_O_bonds": 0}, "structure_from_the_learned_potentials": {"cell_angstrom": [10.5, 10.5, 29.0], "elements": "O O O Si O O O Si Si Si O O O O Si O O O O O O O O O O Si Si O O O Si Si O Si O O Si O O O Si Si Si O Si O O Si O O O O O O O O Si O Si O O Si Si O Si O Si Si O Si O O O Hf O O Hf O O Hf O O O Hf O O Hf Hf Hf O O Hf Hf O O O Hf Hf O O O O O O O Hf O Hf Hf Hf O O O O O O O Hf O O Hf O O Hf O Hf O O O Hf Hf O Hf O O O O O O O O Hf Hf O O Al O Ti Al O Al O O O O O Al O Al O O Al Ti O O", "tags": "100111011010110110000010100110101110001000001010011100100010110000110111221221111112122221112211212222122111121212221111221121111111212112222121111111111111111111111", "positions_angstrom": [[6.989, 9.812, 12.872], [8.244, 7.063, 5.35], [1.873, 1.411, 7.169], [3.108, 2.049, 14.382], [1.969, 2.214, 13.264], [2.069, 5.965, 10.29], [1.326, 9.439, 7.438], [6.417, 9.226, 11.455], [9.772, 2.727, 9.798], [7.905, 9.722, 8.645], [6.678, 2.236, 12.62], [9.821, 8.393, 6.628], [6.529, 7.626, 11.595], [3.309, 7.925, 14.218], [4.308, 3.884, 6.558], [4.882, 9.72, 11.305], [4.073, 4.461, 10.693], [9.495, 9.501, 8.975], [7.973, 9.884, 5.434], [5.726, 4.216, 5.835], [7.394, 2.097, 5.702], [3.8, 10.243, 7.663], [10.255, 0.358, 12.419], [7.485, 3.846, 7.751], [7.348, 5.945, 9.358], [7.238, 3.66, 6.138], [0.405, 1.994, 6.918], [8.407, 2.231, 10.558], [4.493, 4.003, 17.655], [1.698, 5.361, 7.905], [2.308, 6.591, 13.8], [2.68, 9.256, 8.286], [0.558, 2.48, 10.729], [3.424, 9.011, 11.295], [5.939, 2.843, 10.072], [7.784, 0.582, 7.764], [1.443, 4.853, 6.374], [3.001, 4.612, 5.864], [2.765, 2.881, 15.829], [8.394, 4.509, 5.36], [8.338, 4.94, 8.609], [3.43, 1.327, 7.559], [1.965, 6.646, 8.844], [0.536, 7.417, 8.901], [7.125, 10.208, 14.421], [4.382, 4.26, 8.162], [9.458, 4.303, 9.572], [0.031, 8.687, 8.031], [7.431, 8.528, 7.607], [2.6, 9.486, 9.932], [2.569, 9.603, 12.563], [2.005, 6.137, 15.326], [0.649, 3.451, 6.282], [0.347, 5.81, 5.571], [7.158, 9.734, 10.078], [4.195, 2.248, 6.471], [9.213, 5.822, 5.886], [9.158, 5.789, 7.513], [2.529, 9.535, 14.302], [9.852, 1.128, 6.038], [3.102, 5.504, 12.872], [10.003, 9.889, 13.662], [8.248, 0.815, 6.21], [3.086, 7.684, 8.225], [8.273, 8.459, 6.191], [10.147, 2.132, 8.314], [3.324, 5.805, 11.278], [4.517, 3.358, 9.523], [3.798, 1.894, 9.031], [7.073, 2.932, 11.254], [8.241, 3.037, 14.873], [3.785, 7.4, 11.292], [9.229, 1.03, 21.374], [5.306, 9.866, 22.075], [9.31, 8.48, 13.534], [4.032, 2.724, 23.273], [5.505, 6.187, 21.763], [10.244, 7.927, 17.82], [9.555, 7.975, 20.945], [3.379, 4.03, 19.312], [4.436, 2.995, 14.127], [9.779, 5.902, 19.594], [9.185, 6.518, 11.58], [2.925, 7.749, 23.019], [2.377, 7.218, 17.686], [1.137, 4.4, 21.58], [5.399, 2.653, 21.732], [7.859, 0.987, 22.911], [0.467, 6.396, 21.562], [5.991, 3.437, 15.91], [10.186, 2.615, 18.826], [8.928, 0.917, 18.705], [2.685, 4.402, 22.882], [3.486, 9.704, 23.468], [9.08, 3.847, 21.109], [4.684, 6.046, 19.414], [0.066, 2.598, 21.84], [3.721, 0.687, 19.153], [6.104, 8.135, 22.564], [6.954, 5.974, 23.26], [3.891, 4.307, 21.237], [6.419, 4.372, 21.356], [7.139, 7.314, 17.796], [8.819, 9.508, 22.873], [1.23, 8.344, 22.11], [0.76, 6.112, 18.11], [5.238, 0.697, 17.714], [6.172, 9.348, 17.474], [8.803, 4.11, 19.076], [8.08, 7.608, 22.434], [6.287, 0.959, 14.882], [9.228, 2.656, 23.392], [4.93, 2.511, 19.584], [1.554, 2.732, 23.445], [1.655, 6.158, 23.324], [1.209, 0.741, 21.904], [4.909, 9.485, 19.705], [8.586, 7.755, 19.081], [10.337, 10.081, 19.386], [4.678, 7.96, 17.439], [10.316, 9.837, 21.311], [3.958, 7.777, 21.361], [2.379, 0.769, 17.515], [6.198, 2.583, 17.802], [6.242, 0.044, 23.65], [5.647, 5.94, 17.642], [7.771, 9.639, 18.774], [3.35, 0.455, 14.606], [7.273, 7.012, 20.649], [3.526, 7.856, 19.319], [1.293, 2.428, 17.392], [1.797, 4.369, 18.012], [7.991, 4.3, 22.758], [9.651, 4.925, 17.22], [6.522, 0.925, 21.346], [1.825, 6.516, 19.959], [4.497, 5.846, 15.958], [6.752, 2.739, 23.241], [9.384, 6.033, 22.77], [3.908, 0.927, 21.397], [4.11, 6.015, 23.282], [1.177, 9.569, 17.508], [2.784, 1.123, 23.043], [2.369, 2.323, 19.426], [7.643, 2.383, 19.308], [9.108, 1.592, 15.736], [9.585, 5.615, 14.287], [9.436, 4.316, 15.421], [0.912, 1.564, 12.101], [0.881, 9.845, 14.52], [4.269, 4.01, 15.76], [8.81, 0.204, 14.609], [1.095, 7.13, 12.959], [2.358, 9.498, 19.209], [10.293, 0.613, 17.036], [7.885, 1.46, 17.034], [3.244, 7.313, 16.081], [0.027, 2.779, 15.775], [6.32, 2.585, 14.293], [7.228, 4.496, 11.707], [7.052, 4.566, 18.181], [9.901, 6.912, 13.086], [7.544, 6.182, 11.142], [2.485, 9.035, 16.055], [6.846, 9.149, 15.636]]}, "structure_after_r2SCAN": {"cell_angstrom": [10.5, 10.5, 29.0], "elements": "O O O Si O O O Si Si Si O O O O Si O O O O O O O O O O Si Si O O O Si Si O Si O O Si O O O Si Si Si O Si O O Si O O O O O O O O Si O Si O O Si Si O Si O Si Si O Si O O O Hf O O Hf O O Hf O O O Hf O O Hf Hf Hf O O Hf Hf O O O Hf Hf O O O O O O O Hf O Hf Hf Hf O O O O O O O Hf O O Hf O O Hf O Hf O O O Hf Hf O Hf O O O O O O O O Hf Hf O O Al O Ti Al O Al O O O O O Al O Al O O Al Ti O O", "tags": "100111011010110110000010100110101110001000001010011100100010110000110111221221111112122221112211212222122111121212221111221121111111212112222121111111111111111111111", "positions_angstrom": [[7.083, 9.698, 12.806], [8.244, 7.063, 5.35], [1.873, 1.411, 7.169], [3.298, 1.871, 14.152], [2.167, 2.03, 13.036], [2.068, 5.91, 10.269], [1.326, 9.439, 7.438], [6.433, 9.139, 11.422], [9.791, 2.721, 9.774], [7.905, 9.722, 8.645], [6.759, 2.013, 12.46], [9.821, 8.393, 6.628], [6.498, 7.538, 11.591], [3.4, 7.712, 14.058], [4.308, 3.884, 6.558], [4.9, 9.642, 11.315], [4.112, 4.4, 10.669], [9.495, 9.501, 8.975], [7.973, 9.884, 5.434], [5.726, 4.216, 5.835], [7.394, 2.097, 5.702], [3.8, 10.243, 7.663], [10.479, 0.123, 12.366], [7.485, 3.846, 7.751], [7.291, 5.898, 9.354], [7.238, 3.66, 6.138], [0.405, 1.994, 6.918], [8.438, 2.165, 10.474], [4.685, 3.76, 17.374], [1.698, 5.361, 7.905], [2.316, 6.448, 13.701], [2.68, 9.256, 8.286], [0.556, 2.433, 10.729], [3.461, 8.912, 11.246], [5.982, 2.816, 9.983], [7.784, 0.582, 7.764], [1.443, 4.853, 6.374], [3.001, 4.612, 5.864], [2.933, 2.722, 15.58], [8.394, 4.509, 5.36], [8.338, 4.94, 8.609], [3.43, 1.327, 7.559], [1.965, 6.646, 8.844], [0.536, 7.417, 8.901], [7.276, 10.09, 14.335], [4.382, 4.26, 8.162], [9.449, 4.298, 9.586], [0.031, 8.687, 8.031], [7.431, 8.528, 7.607], [2.615, 9.468, 9.937], [2.596, 9.455, 12.519], [1.996, 6.038, 15.245], [0.649, 3.451, 6.282], [0.347, 5.81, 5.571], [7.15, 9.682, 10.066], [4.195, 2.248, 6.471], [9.213, 5.822, 5.886], [9.158, 5.789, 7.513], [2.687, 9.365, 14.215], [9.852, 1.128, 6.038], [3.104, 5.347, 12.803], [10.171, 9.674, 13.608], [8.248, 0.815, 6.21], [3.086, 7.684, 8.225], [8.273, 8.459, 6.191], [10.147, 2.132, 8.314], [3.339, 5.721, 11.223], [4.545, 3.329, 9.486], [3.798, 1.894, 9.031], [7.108, 2.838, 11.159], [8.456, 2.832, 14.623], [3.82, 7.306, 11.228], [9.539, 0.783, 21.07], [5.616, 9.619, 21.77], [9.423, 8.294, 13.507], [4.342, 2.477, 22.968], [5.815, 5.94, 21.458], [10.501, 7.726, 17.518], [9.853, 7.739, 20.635], [3.604, 3.847, 19.04], [4.63, 2.81, 13.93], [10.071, 5.674, 19.267], [9.166, 6.492, 11.408], [3.235, 7.502, 22.714], [2.643, 6.982, 17.458], [1.447, 4.153, 21.275], [5.709, 2.407, 21.428], [8.169, 0.74, 22.606], [0.777, 6.149, 21.258], [6.235, 3.412, 15.662], [10.435, 2.414, 18.606], [9.165, 0.726, 18.499], [2.995, 4.156, 22.577], [3.796, 9.457, 23.163], [9.393, 3.623, 20.826], [4.965, 5.794, 19.102], [0.376, 2.351, 21.534], [3.94, 0.489, 18.869], [6.414, 7.888, 22.259], [7.264, 5.727, 22.955], [4.201, 4.06, 20.932], [6.729, 4.125, 21.051], [7.376, 7.074, 17.557], [9.129, 9.261, 22.568], [1.54, 8.097, 21.805], [1.01, 5.893, 17.725], [5.46, 0.494, 17.473], [6.369, 9.123, 17.38], [9.044, 3.902, 18.804], [8.39, 7.361, 22.129], [6.501, 0.878, 14.822], [9.538, 2.41, 23.087], [5.188, 2.311, 19.303], [1.864, 2.486, 23.14], [1.965, 5.911, 23.019], [1.519, 0.494, 21.599], [5.218, 9.235, 19.389], [8.864, 7.511, 18.771], [10.639, 9.883, 19.095], [4.925, 7.696, 17.18], [10.626, 9.59, 21.006], [4.268, 7.53, 21.056], [2.577, 0.601, 17.267], [6.434, 2.39, 17.54], [6.552, -0.203, 23.345], [5.894, 5.69, 17.311], [8.064, 9.413, 18.555], [3.518, 0.294, 14.45], [7.573, 6.75, 20.36], [3.78, 7.605, 19.033], [1.496, 2.245, 17.121], [2.011, 4.146, 17.754], [8.301, 4.053, 22.453], [9.857, 4.692, 16.922], [6.832, 0.678, 21.041], [2.129, 6.228, 19.67], [4.608, 5.639, 15.691], [7.062, 2.492, 22.936], [9.694, 5.786, 22.465], [4.218, 0.68, 21.092], [4.42, 5.768, 22.977], [1.368, 9.413, 17.225], [3.094, 0.876, 22.738], [2.624, 2.117, 19.202], [7.87, 2.185, 19.094], [9.332, 1.424, 15.528], [9.696, 5.419, 14.004], [9.653, 4.106, 15.123], [1.042, 1.38, 11.945], [1.015, 9.61, 14.566], [4.455, 3.822, 15.502], [8.968, 0.029, 14.477], [1.154, 7.021, 12.817], [2.646, 9.277, 18.914], [10.486, 0.457, 16.809], [8.148, 1.351, 16.843], [3.473, 7.126, 15.873], [0.253, 2.566, 15.492], [6.527, 2.456, 14.11], [7.251, 4.373, 11.724], [7.277, 4.34, 17.942], [9.966, 6.779, 12.883], [7.497, 6.088, 11.125], [2.813, 8.879, 15.918], [7.003, 9.017, 15.524]]}, "run_times": ["melt and quench of 2 cells with the learned potential PET-MAD, 64 runs (165 atoms): 2,324 to 6,083 s each on 4 vCPUs (AMD EPYC, Intel Xeon).", "r²SCAN relaxation, 128 runs (165 atoms): 109 to 715 s each on 16 vCPUs (AMD EPYC, Intel Xeon).", "HSE06 single point, 4 runs (165 atoms): 461 to 932 s each on 16 vCPUs (AMD EPYC, Intel Xeon)."]}